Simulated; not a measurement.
{"step": "Ru(C2H4)Cp(CO)2* → RuCp(CO)2* + C2H4*", "abbreviations": {"Cp": "cyclopentadienyl, C5H5"}, "face": "Ru(0001)", "about": "Part of a network of reactions for the thermal atomic layer deposition of Ru on itself. The slab was cut from the crystal at rev-vdW-DF2's lattice (a = 2.711, c = 4.276 Å), and is 6.4 Å thick, with its lowest 50% of atoms held. In rev-vdW-DF2's tests of this slab with Cl, CO and an adatom, a finer k-mesh than the energies' moved an energy of adsorption by up to 0.01 eV (0.5%), a wider cell (where the site was the same) by 0.01 eV (0.6%), and more held layers by 0.07 eV (3.3%), where the percentages are of those energies' mean size.", "method": "Plane-wave PAW DFT in our DFT code. rev-vdW-DF2 made the structures and vibrations, from starts that learned potentials proposed, and r²SCAN+rVV10, optB88-vdW and RPBE are single points on those structures. optB88-vdW is close kin to rev-vdW-DF2, so their agreement shows little, and RPBE has no dispersion, so it binds large fragments too weakly. A star marks what is adsorbed. Each fragment is alone in its cell on a clean face, where a film that grows is crowded and rough. Energies are electronic, with no zero-point energy unless they say so. The slab is Ru100, with its lowest 50 atoms held, in a cell of 1.59 nm² by 25 Å, with a dipole correction. Its k-mesh is 2×2 shifted for structures and 3×3 shifted for energies, which are extrapolated from a Gaussian smearing of 0.2 eV. Each energy had a search for lower electronic states. rev-vdW-DF2's also tested for a magnet, and the other methods have spin only where it found one. Wavenumbers are with the slab held still, so by the reduced mass the stretch of a bond to one of its atoms is too low, by up to about half where that atom is much the lighter. Reactants and products are each at their lowest found, and apart, from runs that aren't among those timed here. Atoms count as bonded within 1.22 times the sum of their covalent radii plus 0.1 Å, and hollows of different stacking aren't told apart.", "search": "The learned potential PET-MAD began 32 scans, and refined the lowest, which it also tried at 24 other places. Another learned potential climbed from 32 copies of the lowest tops. A second search began from a low pose of Ru(C2H4)Cp(CO)2* that DFT had relaxed. DFT tried 4 of the lowest paths, and a lower one may exist. Moves between sites and conformers are taken to be faster than the step. One calculator jumped between all these structures, which is the likely cause of any warning on its trajectory's energy.", "known_errors": ["Against 15 barriers of small molecules on Ru, Rh, Ir and NiAl, derived from measurements (three are those of functionals that match molecular beams, one of them RPBE), the mean absolute error was 0.41 eV (46% of the mean size) in rev-vdW-DF2, 0.50 (55%) in r²SCAN+rVV10, 0.35 (39%) in optB88-vdW and 0.16 (18%) in RPBE. On average rev-vdW-DF2 put the 7 from the gas 0.56 eV (77%) too low, the 5 splittings on the surface 0.29 eV (31%) too low and the 3 recombinations 0.28 eV (22%) too high. In rev-vdW-DF2, 29 differences between them of over 0.2 eV (0.87 on average) were 58% off, and 86% had the right sign. So rev-vdW-DF2 missed our pass mark (0.2 eV and 25%, with differences under 50% off and 85% right in sign). RPBE met it. Trends between faces are barely tested. No measured case had a halogen, a precursor or a large ligand, or was on Mo or a silicide.", "In all 26 whole reactions that were checked against tabulated enthalpies (of metal halides, carbonyls and RuO₄), all four methods put the way from the gaseous precursor to the film too far uphill, by a mean 1.6 to 1.9 eV a molecule (47% to 57% of the mean size). Their spread doesn't show this error, and how it's shared among the steps is unknown.", "A random 162 steps were searched again on PET-MAD alone, about three times as hard and from another seed. In rev-vdW-DF2 its top was over 0.1 eV lower (about 14% of a typical barrier) in 24, and that much higher in 11. Only 10 of the lower ones were converged saddles that lead to the products, and those were at most 0.5 eV lower.", "As a test of the program alone, VASP made r²SCAN+rVV10 single points on the same structures for 1099 steps of smaller fragments without spin. Its barriers differed from our DFT code's by a mean 0.004 eV (0.6% of their mean size), and by at most 0.03."], "outcome": "On the lowest proposed path DFT couldn't converge this step's saddle, so the barrier is only an estimate, which may be too high or too low. The top is no stationary point: DFT relaxed it with its reacting coordinates held where PET-MAD's path was highest, and with springs on any other bond within the adsorbate that was about to part. ", "reaction_energy_eV": {"rev-vdW-DF2": -0.07, "r²SCAN+rVV10": -0.16, "optB88-vdW": 0.04, "RPBE": -0.37, "range": "0.41 eV, 256% of their mean size (0.20 eV without RPBE)", "signs": "differ"}, "in_rev-vdW-DF2": {"apart": {"Ru(C2H4)Cp(CO)2*": "Ru to 3 Ru; C to 1 Ru (×6); C to 3 Ru", "RuCp(CO)2*": "Ru to 3 Ru; C to 3 Ru (×2); O to 1 Ru (×2)", "C2H4*": "C to 2 Ru (×2); H to 1 Ru (×2)"}, "at_the_top": {"bonds_to_the_slab_Å": {"Ru1–Ru(s)": [2.47, 2.67, 2.92], "C2–Ru(s)": [2.4], "H3–Ru(s)": [1.91], "C8–Ru(s)": [2.21], "C10–Ru(s)": [2.34], "C12–Ru(s)": [2.2], "C14–Ru(s)": [2.29], "C16–Ru(s)": [2.24], "C18–Ru(s)": [2.02, 2.07, 2.15], "C20–Ru(s)": [2.04]}, "own_bonds_Å": {"Ru1–C2": 2.28, "C2–H3": 1.16, "Ru1–C5": 2.11, "C2–C5": 1.42, "C8–C10": 1.44, "Ru1–C12": 2.41, "C10–C12": 1.5, "C12–C14": 1.5, "C8–C16": 1.48, "C14–C16": 1.44, "Ru1–O19": 2.25, "C18–O19": 1.25, "Ru1–C20": 1.99, "C20–O21": 1.2}, "bader_charge_e": -1.11, "bader_charges_e": {"Ru1": 0.61, "C2": -0.22, "C5": -0.11, "C8": -0.12, "C10": -0.13, "C12": -0.21, "C14": -0.13, "C16": -0.12, "C18": 0.38, "O19": -1.08, "C20": 0.68, "O21": -1.11}, "work_function_eV": {"clean": 5.29, "with_it": 4.71}, "d_band_centre_of_the_bonded_atoms_when_clean_eV": -1.46, "largest_move_of_a_slab_atom_Å": 0.11}}, "notes": ["Whatever has over nine atoms other than H is in a wider cell than the rest. Each energy is taken against its own cell's clean slab.", "Another path has a saddle in rev-vdW-DF2, at +0.64 eV from this top."], "doubts": ["Some of these results are doubtful; see the notes after them."], "notes_on_the_results": {"doubts": ["Ru(C2H4)Cp(CO)2* has a ligand that touches its Ru only by another atom than the usual C, which is 2.68 Å away.", "Ru(C2H4)Cp(CO)2* has a ring that lies on the slab, and holds its Ru by only one carbon, so it's well on the way to splitting."]}, "run_times": ["a search for a fragment's poses with the learned potential PET-MAD (121 atoms): 526 s on 16 vCPUs (AMD EPYC).", "a search for a step's saddles with the learned potential PET-MAD, 2 runs (121 atoms): 681 to 3,908 s each on 16 vCPUs (AMD EPYC).", "rev-vdW-DF2 search for a saddle and its ends in our DFT code, with the learned potential PET-MAD choosing the steps, 3 runs (121 atoms): 1,044 to 11,993 s each on 16 vCPUs (AMD EPYC).", "rev-vdW-DF2 relaxation of a slab in our DFT code (100 atoms): 82 s on 16 vCPUs (AMD EPYC).", "rev-vdW-DF2 single point on a slab in our DFT code, with a search for lower electronic states, 3 runs (100 to 121 atoms): 47 to 1,013 s each on 16 vCPUs (AMD EPYC).", "r²SCAN+rVV10 single point on a slab in our DFT code, with a search for lower electronic states, 2 runs (100 to 121 atoms): 266 to 437 s each on 16 vCPUs (AMD EPYC, Intel Xeon).", "optB88-vdW single point on a slab in our DFT code, with a search for lower electronic states, 2 runs (100 to 121 atoms): 78 to 135 s each on 16 vCPUs (AMD EPYC).", "RPBE single point on a slab in our DFT code, with a search for lower electronic states, 2 runs (100 to 121 atoms): 54 to 102 s each on 16 vCPUs (AMD EPYC).", "searches for saddles and their ends with a learned potential, and not DFT (121 atoms): 32 s on one shared H100.", "rev-vdW-DF2 force constants of an adsorbate by finite differences in our DFT code, 4 runs (121 atoms): 1,196 to 2,856 s each on 16 vCPUs (AMD EPYC, Intel Xeon)."]}